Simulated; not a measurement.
{"formula": "Ag2InBSe4", "space_group": "I-4", "property": "spin–orbit splittings at the band edges", "method": {"name": "r²SCAN with spin–orbit coupling", "program": "dft", "known_error": "In our tests on 11 semiconductors with no atom heavier than tellurium, r²SCAN's split-off energies were typically 5% under the measured ones (in Carrier and Wei, arXiv:cond-mat/0403409), while its gaps are usually too narrow, and its spin splittings have had only one test against measurement (Sakano et al., arXiv:1205.3005)."}, "notes": ["The bands, and so the gap, were made self-consistent with spin–orbit coupling, with no atom moved.", "Coordinates of k are in the reciprocal axes of the conventional cell.", "The remaining notes are on the crystal's structure and ground state.", "r²SCAN puts Cu's and Ag's filled d levels too high, so such a compound's gap is typically 0.6 to 1.1 eV too narrow, and can close."], "values": {"r²SCAN_gap_without_the_coupling_eV": 0.94, "r²SCAN_gap_with_the_coupling_eV": 0.93, "valence_top_at": "near k = (0.01, 0.55, 0)", "conduction_bottom_at": "Γ", "valence_spin_splitting_meV": 18, "conduction_spin_splitting_meV": 0, "conduction_spin_splitting_coefficient_α_eV_Å": "under 0.05"}, "structure": {"cell": {"a": 5.925, "c": 10.703}, "sites": [["Ag", "2a", 0, 0, 0], ["Ag", "2c", 0, 0.5, 0.25], ["In", "2b", 0, 0, 0.5], ["B", "2d", 0, 0.5, 0.75], ["Se", "8g", 0.2073, 0.2939, 0.8573]], "relaxed_in": "r²SCAN", "starting_structure": "a calculated one, made by putting other elements into a structure from the Materials Project or the Crystallography Open Database and relaxing it with the learned potential PET-OMat"}, "ground_state": {"method": "r²SCAN", "program": "dft", "energy_above_hull_meV_per_atom": 32, "magnetic_order": "none"}, "notes_on_the_results": {"notes": ["Without the coupling, neither edge is a threefold level that lies clear of the other bands, so no split-off energy is given.", "Spins at the valence edge: the band's two branches lie 18 meV apart. The edge is a valley away from the k-points at which time reversal makes them meet, so it has no Rashba coefficient. Of such points the band comes nearest to the edge at Γ, 108 meV lower, near which its branches part by 2αk, with α of 0.43 eV Å across [0 0 1] and next to nothing along it.", "Spins at the conduction edge: the band's two branches lie within 1 meV of each other. Near Γ they have no splitting that is linear in k, or one with a coefficient under 0.05 eV Å."]}, "run_times": {"this_property": ["r²SCAN+SOC single point with band energies (8 atoms, 75 k-points, with a search for the band edges): 2.1 min on 16 vCPUs (AMD EPYC)."]}}